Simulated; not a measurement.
{"formula": "C10H6Ag2N10O6", "space_group": "C2/c", "property": "Bader charges", "method": {"name": "r²SCAN+rVV10, with Bader's analysis of the density", "program": "our DFT code", "known_error": "In our tests on over 100 crystals, our DFT code's and VASP's mean charges of an element differed by 0.01 e in the median, and by about 0.3 e at most, in perchlorates, where our DFT code's match a calculation with all the electrons."}, "notes": ["Sites are numbered by element in the order of the structure's list, and are given only where an element's atoms differ by 0.05 e or more.", "A Bader charge is not an oxidation state: in a salt it's usually smaller, and in an alloy it also counts how the atoms share the space.", "Our own script averages the atoms' charges, and gives any maximum of the density on a bond between two like atoms of a non-metal or metalloid to those atoms.", "The remaining notes are on the crystal's structure and ground state.", "r²SCAN+rVV10 puts Cu's and Ag's filled d levels too high, so such a compound's gap is typically 0.6 to 1.1 eV too narrow, and can close."], "values": {"mean_charges_e": {"Ag": 0.73, "C": 0.67, "O": -0.57, "N": -0.57, "H": 0.15}, "charges_of_unlike_sites_e": {"C1": 0.58, "C2": 1.13, "C3": 0.52, "C4": 0.59, "C5": 0.55, "N1": -0.6, "N2": -0.57, "N3": -1.28, "N4": -1.26, "N5": 0.87}, "mean_basin_volumes_Å3": {"Ag": 20.0, "C": 8.6, "O": 15.1, "N": 11.6, "H": 5.5}}, "structure": {"cell": {"a": 11.023, "b": 9.008, "c": 15.38, "beta": 103.96}, "sites": [["Ag", "8f", 0.2267, 0.1465, 0.3695], ["C", "8f", 0.0005, 0.2782, 0.0725], ["C", "8f", 0.0014, 0.1287, 0.0347], ["C", "8f", 0.0032, 0.4442, 0.8653], ["C", "8f", 0.1019, 0.3734, 0.0789], ["C", "8f", 0.1033, 0.4602, 0.3705], ["O", "8f", 0.1235, 0.1412, 0.6492], ["O", "8f", 0.1452, 0.0687, 0.2199], ["O", "8f", 0.14, 0.1379, 0.7931], ["N", "8f", 0.0944, 0.0383, 0.4631], ["N", "8f", 0.0964, 0.0935, 0.9983], ["N", "8f", 0.0991, 0.4883, 0.6093], ["N", "8f", 0.1018, 0.3219, 0.4015], ["N", "8f", 0.1355, 0.072, 0.7215], ["H", "8f", 0.0047, 0.3309, 0.8416], ["H", "8f", 0.1853, 0.3379, 0.0594], ["H", "8f", 0.187, 0.4964, 0.3512]], "relaxed_in": "r²SCAN+rVV10", "starting_structure": "a measured one from the Crystallography Open Database"}, "ground_state": {"method": "r²SCAN+rVV10", "program": "our DFT code", "energy_above_hull_meV_per_atom": 545, "magnetic_order": "none"}, "run_times": {"this_property": ["Our DFT code, r²SCAN+rVV10 single point with Bader charges (68 atoms, 64 k-points): 55 s on 16 vCPUs (AMD EPYC)."]}}